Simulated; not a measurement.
{"material": "amorphous SiO₂/largely crystalline HfO₂ with an oxide layer of 50% Ge and 50% Sr, at 3.6×10¹⁴ cations/cm²", "family": "thinner and thicker dipole layers between amorphous silica and largely crystalline hafnia", "design": {"dopant": "Sr", "codopant": "Ge", "share": 50, "cations": 4}, "added_cations_1e14_per_cm2": {"Ge": 1.81, "Sr": 1.81}, "method": "Learned potentials made this structure. NEP89 quenched the two films, and PET-MAD relaxed them, and then, with every mass set to 25 u, melted the middle of the stack at 5000 K, held it at 3200 K for 4.5 ps, cooled it to 1400 K in 9 ps and then to 100 K, and relaxed it. r²SCAN at 500 eV (PAW, Γ point, dipole correction) then relaxed it for up to 12 steps, towards 0.12 eV/Å. Atoms tagged 0 stayed where the potentials put them, and those tagged 2 moved as one body. The undoped stacks' and crystalline oxides' values were calculated beforehand in the DFT code, with the same PAW files. A threshold shift is the vacuum step of a blank, which is the same stack with a layer of HfO₂, less this stack's. The blank's layer has as many cations as this one. What HSE06 adds to the blank is taken from a blank with eight. No cell was tested for whether bonds still join the silica to the hafnia.", "check_against_measurements": "At this dose the method failed its check. With La, Al and Y, mean shifts from the blank were 0.165 V off, where predicting no shift gives 0.166, though the three came out in the measured order. From the stack with no layer, which wasn't the check's zero, they were 0.05 V off. The measured values were interpolated or scaled from other doses, and the other elements and quantities are unchecked at this one. No measured shift was compared for Ge. Measured with Sr alone, in other stacks: the most negative of five caps of unknown dose (Kirsch et al., Applied Physics Letters, 2008), whose shifts were 0.25 to 0.6 V in size (Sivasubramani et al., VLSI Symposium 2007).", "limits": "There is no silicon channel, gate metal or fixed charge, and the layer was put at the interface by hand. The potentials have no explicit long-range electrostatics. PET-MAD's energies favour large dipoles more than r²SCAN's do, so it probably exaggerates differences between layers. The slab's free faces can set its gap. The melt's height is fixed by an assumed volume for each oxide, which the added thickness mostly repeats.", "note": "This is one small glass. Its step scatters from glass to glass by 0.6 to 1.2 V, depending on the layer, so only the mean of many is a prediction. A state's shares are as the DFT code divides it among the atoms, and another division would give other shares.", "zero_of_the_shifts": "The blank only adds HfO₂ to HfO₂, which should shift nothing, yet its vacuum step lies 0.21 ± 0.05 V from that of the stack with no layer, for an unknown cause. So the zero of these shifts is unsure by about that much, and those from the blank were mostly more negative than the measured ones.", "threshold_shift_of_all_cells_V": {"mean": -0.44, "standard_error": 0.072, "cells": 128, "mean_from_the_stack_with_no_layer": -0.226}, "r2SCAN": {"vacuum_step_hafnia_less_silica_eV": 0.105, "slab_gap_eV": 3.782, "highest_filled_state_shares": {"Si": 0.0, "O": 0.96, "Hf": 0.04, "Sr": 0.0, "Ge": 0.0}, "lowest_empty_state_shares": {"Si": 0.15, "O": 0.66, "Hf": 0.1, "Sr": 0.07, "Ge": 0.02}, "threshold_shift_V": -2.044, "largest_force_left_eV_per_angstrom": 0.128, "dopants": {"Ge": {"effective_coordination_number": 4.65, "oxygen_bond_angstrom": 1.848, "share_of_its_oxygens_on_Si": 0.0, "share_of_its_oxygens_on_Hf": 1.0}, "Sr": {"effective_coordination_number": 5.42, "oxygen_bond_angstrom": 2.555, "share_of_its_oxygens_on_Si": 0.46, "share_of_its_oxygens_on_Hf": 0.69}}, "Si_O_Si_bridges": 44, "oxygens_on_one_Si": 8, "O_O_bonds": 0}, "structure_from_the_learned_potentials": {"cell_angstrom": [10.5, 10.5, 28.0], "elements": "Si O O Si O O O O O O O O O O Si O O O O Si O Si O Si O O O Si O O Si O Si Si O O O O O Si O O Si Si Si Si Si O O O O O O Si Si O O O Si Si Si Si O O O O O O Si Si O O O O O Hf O O Hf Hf O O O Hf Hf O Hf O Hf O O Hf O O O O O O O O O O Hf Hf O Hf O Hf Hf Hf O O Hf O O O O O O O O Hf O O O O O O Hf O O Hf O Hf Hf O Hf O Hf Hf Hf O O O O Sr Ge Sr O O O O Ge O", "tags": "0110000011001011011111110101001001100110111010111110011011000011000001101222211212122212221112222212212111211111211122111211212112221111222121221111111111", "positions_angstrom": [[5.218, 5.362, 8.109], [2.416, 6.575, 11.105], [8.053, 5.669, 9.843], [4.324, 3.213, 6.221], [1.137, 1.319, 6.036], [6.629, 0.207, 6.239], [0.399, 10.289, 8.191], [4.559, 6.758, 7.55], [2.809, 4.299, 10.009], [3.499, 1.851, 10.068], [2.836, 3.386, 5.579], [2.194, 7.564, 6.766], [0.912, 8.398, 10.1], [7.838, 1.337, 8.356], [2.271, 2.837, 9.526], [0.103, 5.802, 10.036], [4.456, 1.588, 6.349], [8.889, 9.133, 9.687], [7.571, 3.556, 14.162], [8.88, 2.619, 13.806], [5.437, 5.507, 9.709], [4.809, 9.467, 9.41], [4.346, 10.028, 10.856], [7.286, 1.04, 11.91], [0.028, 6.51, 5.618], [9.696, 2.384, 15.163], [10.154, 7.907, 7.772], [0.851, 6.958, 10.869], [5.563, 3.87, 5.344], [4.366, 4.037, 7.643], [0.719, 2.933, 12.094], [4.326, 9.26, 6.398], [7.028, 4.199, 6.046], [9.404, 5.047, 9.231], [0.352, 7.337, 12.351], [3.38, 8.829, 8.762], [7.637, 2.713, 6.255], [6.182, 8.582, 9.702], [5.812, 1.671, 11.611], [1.472, 2.885, 6.315], [4.241, 8.504, 16.372], [7.997, 7.714, 11.715], [7.153, 5.018, 13.574], [0.607, 7.782, 6.448], [2.766, 4.998, 11.481], [0.201, 0.11, 6.569], [7.569, 8.803, 10.614], [6.808, 4.84, 11.99], [9.665, 3.214, 12.513], [7.995, 1.274, 13.364], [3.618, 0.984, 12.748], [1.792, 2.91, 7.907], [9.182, 0.542, 6.258], [6.761, 4.855, 10.4], [8.118, 2.42, 9.518], [9.522, 5.233, 7.668], [6.823, 3.368, 9.74], [1.042, 2.433, 10.561], [10.381, 8.952, 9.004], [7.81, 1.194, 6.754], [5.103, 0.162, 6.791], [3.623, 8.076, 7.337], [9.38, 3.427, 9.369], [8.369, 1.568, 10.847], [5.194, 0.178, 8.398], [0.514, 9.245, 5.734], [6.644, 5.122, 7.341], [0.252, 3.848, 5.842], [9.777, 5.136, 6.08], [4.294, 1.131, 11.317], [1.464, 4.368, 12.253], [8.309, 4.967, 5.359], [8.889, 4.126, 17.06], [5.3, 8.435, 20.831], [5.301, 5.716, 20.646], [1.803, 6.97, 22.228], [1.802, 5.717, 20.646], [7.511, 1.666, 18.656], [8.773, 5.527, 18.477], [5.298, 1.715, 22.22], [7.106, 9.593, 19.08], [3.548, 0.422, 22.584], [7.017, 4.673, 19.068], [7.049, 9.553, 21.117], [0.05, 4.308, 21.134], [1.797, 3.19, 20.838], [2.565, 1.35, 14.466], [7.046, 2.862, 22.654], [8.797, 1.715, 22.222], [8.8, 3.193, 20.841], [3.755, 7.003, 18.675], [3.988, 5.307, 14.592], [5.406, 3.042, 17.517], [7.049, 8.117, 22.65], [1.793, 0.467, 20.633], [8.804, 5.721, 20.652], [8.796, 0.468, 20.633], [1.802, 8.437, 20.83], [0.134, 4.849, 18.969], [0.047, 2.862, 22.656], [5.298, 0.464, 20.632], [8.48, 5.893, 13.849], [3.55, 4.305, 21.127], [3.421, 3.265, 17.065], [0.254, 1.881, 18.404], [2.025, 5.918, 18.415], [3.551, 8.119, 22.649], [10.114, 8.806, 16.915], [5.43, 1.378, 18.712], [5.109, 8.72, 18.091], [5.902, 5.616, 14.351], [2.491, 9.785, 14.633], [5.3, 6.969, 22.229], [10.289, 9.811, 18.977], [1.679, 4.426, 16.95], [3.428, 4.459, 18.956], [7.046, 0.42, 22.589], [3.553, 5.674, 22.601], [5.532, 0.154, 17.262], [1.52, 7.26, 16.884], [3.947, 4.999, 12.525], [3.551, 9.553, 21.113], [8.827, 10.398, 16.996], [6.315, 7.089, 17.943], [7.051, 5.674, 22.607], [2.965, 7.067, 14.528], [8.801, 8.44, 20.839], [1.95, 1.809, 16.382], [0.106, 3.152, 16.958], [5.3, 3.189, 20.835], [0.058, 5.674, 22.61], [1.796, 1.715, 22.221], [9.308, 7.246, 17.746], [5.257, 5.526, 18.403], [1.794, 0.539, 18.425], [3.562, 9.757, 19.039], [0.052, 9.555, 21.115], [0.045, 0.42, 22.59], [8.803, 6.972, 22.235], [9.177, 7.588, 13.339], [7.049, 4.307, 21.132], [7.144, 9.976, 11.655], [3.548, 2.863, 22.65], [0.055, 8.118, 22.649], [3.369, 1.824, 18.553], [7.328, 1.981, 16.277], [2.589, 8.387, 15.902], [3.004, 8.629, 12.648], [9.689, 8.546, 14.945], [1.515, 9.675, 16.951], [1.177, 1.872, 13.213], [4.231, 5.208, 16.592], [8.545, 0.199, 18.742], [3.59, 3.182, 14.92]]}, "structure_after_r2SCAN": {"cell_angstrom": [10.5, 10.5, 28.0], "elements": "Si O O Si O O O O O O O O O O Si O O O O Si O Si O Si O O O Si O O Si O Si Si O O O O O Si O O Si Si Si Si Si O O O O O O Si Si O O O Si Si Si Si O O O O O O Si Si O O O O O Hf O O Hf Hf O O O Hf Hf O Hf O Hf O O Hf O O O O O O O O O O Hf Hf O Hf O Hf Hf Hf O O Hf O O O O O O O O Hf O O O O O O Hf O O Hf O Hf Hf O Hf O Hf Hf Hf O O O O Sr Ge Sr O O O O Ge O", "tags": "0110000011001011011111110101001001100110111010111110011011000011000001101222211212122212221112222212212111211111211122111211212112221111222121221111111111", "positions_angstrom": [[5.218, 5.362, 8.109], [2.331, 6.532, 11.116], [7.998, 5.649, 9.836], [4.324, 3.213, 6.221], [1.137, 1.319, 6.036], [6.629, 0.207, 6.239], [0.399, 10.289, 8.191], [4.559, 6.758, 7.55], [2.695, 4.276, 9.95], [3.358, 1.804, 10.118], [2.836, 3.386, 5.579], [2.194, 7.564, 6.766], [0.876, 8.381, 10.117], [7.838, 1.337, 8.356], [2.165, 2.804, 9.531], [0.071, 5.784, 9.987], [4.456, 1.588, 6.349], [8.871, 9.132, 9.662], [7.251, 3.504, 14.005], [8.636, 2.66, 13.726], [5.384, 5.531, 9.696], [4.792, 9.468, 9.398], [4.315, 10.0, 10.843], [7.163, 1.006, 11.878], [0.028, 6.51, 5.618], [9.407, 2.492, 15.104], [10.154, 7.907, 7.772], [0.773, 6.932, 10.877], [5.563, 3.87, 5.344], [4.366, 4.037, 7.643], [0.501, 2.914, 12.023], [4.326, 9.26, 6.398], [7.028, 4.199, 6.046], [9.353, 5.041, 9.226], [0.162, 7.193, 12.32], [3.38, 8.829, 8.762], [7.637, 2.713, 6.255], [6.15, 8.561, 9.617], [5.675, 1.634, 11.643], [1.472, 2.885, 6.315], [3.684, 8.314, 16.104], [7.848, 7.657, 11.619], [6.828, 5.02, 13.601], [0.607, 7.782, 6.448], [2.637, 4.935, 11.429], [0.201, 0.11, 6.569], [7.52, 8.79, 10.54], [6.626, 4.964, 11.983], [9.461, 3.291, 12.46], [7.852, 1.244, 13.327], [3.461, 0.844, 12.765], [1.792, 2.91, 7.907], [9.182, 0.542, 6.258], [6.688, 4.875, 10.41], [8.039, 2.428, 9.525], [9.522, 5.233, 7.668], [6.744, 3.372, 9.767], [0.881, 2.44, 10.49], [10.381, 8.952, 9.004], [7.81, 1.194, 6.754], [5.103, 0.162, 6.791], [3.623, 8.076, 7.337], [9.296, 3.424, 9.348], [8.257, 1.558, 10.841], [5.194, 0.178, 8.398], [0.514, 9.245, 5.734], [6.644, 5.122, 7.341], [0.252, 3.848, 5.842], [9.777, 5.136, 6.08], [4.164, 1.074, 11.354], [1.34, 4.296, 12.216], [8.309, 4.967, 5.359], [8.097, 4.163, 16.834], [4.593, 8.331, 20.577], [4.594, 5.612, 20.392], [1.096, 6.867, 21.974], [1.095, 5.613, 20.392], [6.88, 1.578, 18.37], [7.964, 5.568, 18.227], [4.591, 1.611, 21.966], [6.372, 9.548, 18.807], [2.841, 0.318, 22.33], [6.306, 4.523, 18.833], [6.342, 9.449, 20.863], [-0.657, 4.204, 20.88], [1.09, 3.086, 20.584], [2.167, 1.166, 14.345], [6.34, 2.759, 22.4], [8.09, 1.612, 21.968], [8.093, 3.09, 20.587], [3.101, 6.931, 18.414], [3.568, 5.13, 14.453], [4.791, 2.836, 17.228], [6.342, 8.013, 22.396], [1.086, 0.363, 20.379], [8.097, 5.618, 20.398], [8.09, 0.364, 20.379], [1.095, 8.334, 20.576], [-0.619, 4.758, 18.645], [-0.659, 2.758, 22.402], [4.591, 0.361, 20.378], [8.119, 5.91, 13.963], [2.843, 4.201, 20.873], [2.828, 3.126, 16.905], [-0.332, 1.783, 18.115], [1.38, 5.84, 18.17], [2.844, 8.015, 22.395], [9.526, 8.786, 16.704], [4.807, 1.203, 18.452], [4.49, 8.607, 17.847], [5.521, 5.502, 14.363], [1.994, 9.587, 14.397], [4.594, 6.865, 21.975], [9.586, 9.723, 18.712], [1.096, 4.323, 16.74], [2.767, 4.384, 18.723], [6.34, 0.317, 22.335], [2.846, 5.57, 22.347], [4.841, 0.029, 16.944], [0.905, 7.098, 16.577], [3.86, 4.834, 12.401], [2.844, 9.45, 20.859], [8.141, 10.302, 16.72], [5.777, 6.964, 17.808], [6.344, 5.57, 22.353], [2.503, 6.835, 14.318], [8.094, 8.336, 20.585], [1.641, 1.515, 16.246], [-0.617, 3.31, 16.967], [4.593, 3.086, 20.581], [-0.649, 5.571, 22.356], [1.09, 1.611, 21.967], [8.711, 7.203, 17.466], [4.608, 5.447, 18.222], [1.239, 0.472, 18.159], [2.95, 9.661, 18.767], [-0.655, 9.452, 20.861], [-0.662, 0.317, 22.336], [8.096, 6.868, 21.981], [8.965, 7.47, 13.253], [6.343, 4.204, 20.878], [7.051, 9.952, 11.569], [2.841, 2.759, 22.396], [-0.652, 8.014, 22.394], [2.782, 1.766, 18.472], [6.718, 1.884, 15.999], [2.01, 8.209, 15.662], [3.175, 8.492, 12.689], [9.28, 8.65, 14.707], [0.957, 9.51, 16.763], [0.842, 1.724, 13.042], [3.678, 5.074, 16.425], [7.874, 0.097, 18.472], [3.051, 3.078, 14.735]]}, "run_times": ["melt and quench of 2 cells with the learned potential PET-MAD, 64 runs (154 atoms): 1,842 to 5,367 s each on 4 vCPUs (AMD EPYC, Intel Xeon).", "r²SCAN relaxation, 128 runs (154 atoms): 109 to 813 s each on 16 vCPUs (AMD EPYC, Intel Xeon).", "HSE06 single point, 4 runs (154 atoms): 447 to 645 s each on 16 vCPUs (AMD EPYC)."]}